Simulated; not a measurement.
{"formula": "Gd3GaO6", "space_group": "Cmc2_1", "property": "surface energy and band edges", "of": {"face": "(2 2 1)", "terminations": ["2 O, with O at 0.27 Å and GdGaO2 at 0.53 Å beneath it as cut", "O, with O at 0.29 Å and O at 0.50 Å beneath it as cut"]}, "method": {"name": "r²SCAN on a slab", "program": "dft"}, "notes": ["The cut breaks 14.9 Gd–O (2.23 to 2.61 Å) and 1.1 Ga–O (1.87 Å) bonds per nm², for the two new faces together.", "The slab's two sides differ, so its energy and stress are their means, and any pair of numbers is in the order of the terminations.", "The slab is bare and stoichiometric. A learned potential (PET-OMat, with Tb for Gd) chose its cut.", "The remaining notes are on the crystal's structure and ground state.", "The gap in r²SCAN is typically 20 to 30% too narrow, by our tests.", "r²SCAN can choose the wrong magnetic order, or give one to a crystal that really has none."], "caution": "Some of these results are doubtful; see the notes after them.", "values": {"mean_surface_energy_J_per_m2": null, "ionisation_energy_eV": null, "electron_affinity_eV": null}, "structure": {"cell": {"a": 8.984, "b": 11.264, "c": 5.477}, "sites": [["Gd", "4a", 0, 0.1032, 0], ["Gd", "8b", 0.193, 0.3944, 0.0452], ["Ga", "4a", 0, 0.3074, 0.5777], ["O", "4a", 0, 0.2846, 0.2456], ["O", "4a", 0, 0.4594, 0.7142], ["O", "8b", 0.1563, 0.2375, 0.7508], ["O", "8b", 0.16, 0.0152, 0.2741]], "relaxed_in": "r²SCAN", "starting_structure": "a measured one from the Crystallography Open Database", "slab": {"atoms": 120, "thickness_A": 17.7, "surface_cell": {"a": 7.2, "b": 13.11, "gamma": 83.0}}}, "ground_state": {"method": "r²SCAN", "program": "dft", "energy_above_hull_meV_per_atom": 0, "magnetic_order": "antiferromagnetic", "kind_of_order_is_decided_in_this_method": false}, "notes_on_the_results": {"notes": ["As cut, the slab has an electric field inside, from a polar cut or from charge that passes between its sides, and it wasn't relaxed. Another termination of this face needn't have one. Such a field tilts a slab's levels, and makes its energy depend on its thickness. So its figures are unreliable, and none is given as a value.", "The remaining notes are on the crystal's structure and ground state.", "The magnetic order is undecided, since the lowest states are too close to rank with confidence."], "on_the_method": {"known_error": "None applies, since it gives no value."}}, "run_times": {"this_property": ["The learned potential PET-OMat, first guess at the structure, which DFT may not use (20 atoms): 13 s on 4 vCPUs (AMD EPYC).", "The learned potential PET-OMat, screening and relaxations of candidate slabs, 5 runs: from 56 s (at most 96 atoms, 1 face) to 5.7 min (at most 96 atoms, 12 faces) on 16 vCPUs, summing to 13 min.", "r²SCAN relaxation in a fixed cell, 6 runs (spin-polarised, cell with vacuum): from 3.5 min (40 atoms, 6 k-points, 7 steps) to 2.2 h (120 atoms, 4 k-points, 7 steps) on 16 vCPUs (AMD EPYC), summing to 3.3 h.", "r²SCAN single point, 18 runs (spin-polarised): from 34 s (20 atoms, 60 k-points) to 84 min (120 atoms, 6 k-points, cell with vacuum) on 16 vCPUs, summing to 3.4 h.", "r²SCAN single point (120 atoms, 40 k-points, spin-polarised, cell with vacuum): 5.5 h on 32 vCPUs (Intel Xeon).", "r²SCAN single point with band energies, 3 runs (spin-polarised, cell with vacuum): from 13 min (60 atoms, 12 k-points, bands at 22 k-points) to 84 min (120 atoms, 6 k-points, bands at 17 k-points) on 16 vCPUs (AMD EPYC), summing to 2.1 h.", "r²SCAN single point with band energies (20 atoms, 36 k-points, bands at 1 k-point, spin-polarised): 80 s on 4 vCPUs (AMD EPYC).", "HSE06 single point with band energies (20 atoms, 36 k-points, bands at 2 k-points, spin-polarised): 5.6 min on 16 vCPUs (AMD EPYC).", "HSE06 single point, 2 runs (40 atoms, 6 k-points, spin-polarised, cell with vacuum): 34 to 38 min each on 16 vCPUs.", "HSE06 single point (80 atoms, 4 k-points, spin-polarised, cell with vacuum): 3.1 h on 32 vCPUs (Intel Xeon).", "r²SCAN single point, with its SCF unconverged (120 atoms, 6 k-points, spin-polarised, cell with vacuum): 4.0 h on 16 vCPUs (AMD EPYC).", "r²SCAN single point, out of memory (120 atoms, 6 k-points, spin-polarised, cell with vacuum): 2 s on 32 vCPUs (AMD EPYC).", "Together these used 503 vCPU-hours.", "These runs were for 6 cuts of its faces together."]}}